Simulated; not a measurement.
{"material": "amorphous Ge₂₃Sb₂₃Te₅₄", "nominal_atomic_percent": {"Ge": 23.0, "Sb": 23.0, "Te": 54.0}, "how_its_cells_were_made": "A learned potential (a NEP) cooled 6 melts of about 100 atoms (starting temperature 1200 K) at 0.7 to 6.3 K/ps, under 0.3 GPa, and another, PET-MAD, annealed them. VASP, in r²SCAN+rVV10 without spin, then relaxed each glass's atoms and volume at 0 K. The melts were cooled under a load, which was chosen to bring six trial glasses near their measured densities. So fast a quench leaves more disorder than a real glass has, and the composition may really crystallise or unmix.", "cell": "Number 2 of 6. One cell's values scatter about the glass's.", "atoms_in_the_cell": {"Ge": 24, "Sb": 24, "Te": 56}, "structure": {"method": "A learned potential's quench, last relaxed in r²SCAN+rVV10 by our DFT code.", "cubic_cell_side_angstrom": 15.065, "positions_angstrom": {"Ge": [[1.99, 9.41, 4.87], [8.95, 6.72, 8.67], [13.99, 12.1, 10.72], [0.4, 2.13, 14.54], [11.14, 3.96, 9.03], [11.01, 0.77, 7.41], [12.02, 7.54, 3.92], [13.11, 10.87, 6.59], [6.89, 0.88, 9.15], [8.69, 13.06, 6.24], [13.49, 1.19, 7.92], [8.91, 15.05, 3.01], [13.25, 8.4, 10.75], [10.28, 7.66, 0.21], [12.75, 5.84, 6.12], [1.3, 9.4, 8.46], [5.19, 5.3, 7.05], [11.31, 7.31, 11.85], [5.58, 5.17, 13.43], [5.02, 1.64, 3.17], [8.74, 12.21, 9.82], [5.2, 4.94, 9.57], [14.41, 5.25, 8.08], [6.56, 6.98, 1.32]], "Sb": [[14.98, 4.7, 4.3], [7.74, 2.9, 0.78], [0.47, 13.03, 5.88], [13.46, 0.41, 11.56], [14.27, 6.76, 0.53], [10.89, 0.46, 14.82], [2.15, 13.22, 14.08], [2.92, 5.24, 1.54], [8.58, 11.18, 4.27], [5.12, 14.95, 5.39], [13.83, 2.12, 5.37], [5.4, 10.47, 5.59], [3.34, 9.62, 12.72], [12.1, 11.07, 14.03], [2.36, 2.18, 8.11], [5.54, 6.08, 3.71], [4.25, 1.79, 12.1], [7.93, 7.23, 4.98], [6.19, 11.3, 0.36], [10.17, 12.75, 2.46], [0.37, 0.8, 1.85], [5.28, 9.23, 9.26], [13.43, 11.98, 2.69], [5.3, 12.76, 11.16]], "Te": [[4.89, 14.03, 13.66], [6.87, 3.25, 10.68], [11.7, 13.22, 11.89], [13.01, 14.06, 4.55], [8.19, 0.49, 5.49], [11.95, 5.75, 13.81], [6.73, 12.63, 7.9], [2.02, 0.29, 5.41], [10.9, 9.68, 5.37], [1.22, 7.3, 2.66], [2.93, 10.68, 0.24], [9.46, 5.58, 11.05], [6.23, 10.24, 12.79], [10.65, 13.1, 7.99], [7.96, 9.23, 1.47], [12.89, 2.31, 13.74], [11.43, 7.23, 8.0], [6.97, 3.48, 3.84], [2.89, 11.37, 6.82], [2.4, 11.76, 11.18], [5.64, 12.62, 3.74], [1.29, 4.62, 14.26], [6.73, 0.18, 1.56], [9.06, 2.04, 13.4], [2.83, 14.62, 1.5], [4.91, 3.07, 0.04], [4.5, 9.04, 3.34], [8.96, 12.57, 14.98], [14.34, 9.69, 12.8], [2.91, 3.95, 10.51], [1.98, 3.03, 3.24], [14.7, 8.67, 6.36], [4.2, 0.08, 9.77], [10.58, 1.86, 2.28], [4.47, 7.28, 14.83], [7.99, 4.99, 6.86], [13.79, 3.18, 9.74], [9.84, 6.11, 3.24], [12.32, 10.39, 9.3], [3.42, 7.76, 7.69], [7.9, 9.11, 8.22], [11.41, 3.44, 6.03], [10.09, 1.6, 9.71], [1.42, 0.87, 12.44], [14.01, 13.51, 0.36], [4.91, 2.59, 6.95], [1.66, 4.72, 6.9], [10.0, 9.35, 12.97], [7.84, 14.34, 11.27], [13.07, 4.68, 2.05], [12.47, 8.94, 1.49], [1.14, 11.63, 3.4], [14.91, 14.21, 8.92], [8.03, 5.67, 14.61], [5.66, 7.06, 11.07], [0.23, 6.96, 10.02]]}}, "density": {"method": "The volume that VASP's r²SCAN+rVV10 gave after the learned potential's quench.", "known_error": "It was about 4% under the measured density in 32 chalcogenide glasses and films.", "g_per_cm3": 5.74}, "thermal_conductivity": {"method": "Calculated by the harmonic theory of Allen and Feldman, in r²SCAN+rVV10 without spin, by our plane-wave PAW DFT code. That relaxed the cell's atoms again at its volume, to 0.003 eV/Å, and found its force constants by perturbation theory, at 300 eV and Γ. They were interpolated to 4×4×4 wavevectors. The long-ranged forces of the Born charges are left out in this cell, where the filled and empty levels at that k-point, which may be a defect's, lie within 0.5 eV, and the levels there are smeared by 0.05 eV. A mode's diffusivity sums its couplings to the others by the heat flux, and we gave that sum's delta function a Gaussian's standard deviation of 0.28 meV, which is four spacings of the lower half of the modes. The modes have Bose–Einstein statistics, and the structure is frozen at every temperature. Anharmonicity, the long free paths of sound waves, any electrons' heat and a film's interfaces are left out.", "known_error": "It usually reads low, and it failed its check on changes. For about 35 chalcogenide glasses and films at room temperature, it gave a median of about 0.75 of the measured value, and 0.6 to 1.15 for eight in ten. Most bulk selenides read about 0.7, as did Ge₂Sb₂Te₅, the best-measured film, while one laboratory's films and two Te-rich glasses mostly read high. It followed the changes among bulk Ge–Ga–Se glasses, but among like tellurides it did worse than assuming none. Other temperatures are unchecked, and many such glasses soften or crystallise below 600 K.", "cautions": ["Some of these results are doubtful; see the notes after them."], "at_300_k_w_per_m_k": 0.17, "along_x_y_and_z_at_300_k_w_per_m_k": [0.164, 0.19, 0.155], "by_temperature_w_per_m_k": {"100 K": 0.159, "150 K": 0.165, "200 K": 0.168, "250 K": 0.169, "300 K": 0.17, "400 K": 0.17, "500 K": 0.171, "600 K": 0.171}, "notes_on_the_results": {"cautions": ["In this cell, some interpolated modes away from Γ are imaginary, and are left out."]}}, "notes_on_the_results": {"remarks": ["5 of the 6 melts showed Bragg peaks at first, and ended amorphous only when cooled again, faster."]}, "run_times": ["r²SCAN+rVV10 relaxation, perturbation theory and Allen–Feldman sums in our DFT code (104 atoms): 3,381 s on 16 vCPUs (AMD EPYC)."]}